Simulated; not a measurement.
{"formula": "Sr2Pd4In5", "space_group": "Fmmm", "property": "plasma frequency and Fermi velocity", "method": {"name": "r²SCAN", "program": "The DFT code and BoltzTraP2 26.3.1", "known_error": "In our tests on 28 metals, its plasma frequencies missed the measured ones by 13% in the median and were mostly too high, most of all in the magnets Fe and FeSn, at 1.7 and 2.6 times the measured."}, "notes": ["BoltzTraP2 interpolated the bands from 2615 irreducible k-points. The sums over the Fermi surface are at 300 K, without spin–orbit coupling. The plasma frequency is Drude's, unscreened. All electrons are taken to have one mean free path λ, which isn't calculated. Correlations that make electrons heavier are left out."], "caution": "The crystal's structure or ground state is in some doubt; see the notes after the results.", "values": {"plasma_frequency_eV": 4.41, "rms_fermi_velocity_1e5_m_per_s": 5.92, "resistivity_times_mean_free_path_1e-16_ohm_m2": 16.4, "lowest_plasma_frequency_eV": 3.86, "highest_plasma_frequency_eV": 4.86, "resistivity_times_mean_free_path_along_best_axis_1e-16_ohm_m2": 14.2, "resistivity_times_mean_free_path_along_worst_axis_1e-16_ohm_m2": 20.3}, "structure": {"cell": {"a": 6.018, "b": 10.297, "c": 16.767}, "sites": [["Sr", "8i", 0, 0, 0.3626], ["Pd", "16m", 0, 0.1527, 0.1301], ["In", "4a", 0, 0, 0], ["In", "8e", 0.25, 0.25, 0], ["In", "8f", 0.25, 0.25, 0.25]], "relaxed_in": "r²SCAN", "starting_structure": "a calculated one from the Alexandria database"}, "ground_state": {"method": "r²SCAN", "program": "dft", "energy_above_hull_meV_per_atom": 100, "magnetic_order": "none"}, "notes_on_the_results": {"notes": ["The plasma frequency is 4.86 eV along c, 4.46 along a and 3.86 along b, with a root mean square of 4.41. On their own k-mesh, these sums have 0.50 states per eV and atom at the Fermi level.", "The resistivity times λ is 14.2 × 10⁻¹⁶ Ω m² along c, 15.9 along a and 20.3 along b, with a harmonic mean of 16.4.", "The remaining notes are on the crystal's structure and ground state.", "Another structure of this formula, one built by analogy in space group P2_1/m, lies 82 meV per atom below the crystal."]}, "run_times": {"this_property": ["r²SCAN single point with band energies, 10 runs (11 atoms, 192 k-points): from 11 s (bands at 147 k-points) to 74 s (bands at 1,307 k-points) on 16 vCPUs, summing to 5.8 min.", "BoltzTraP2, band interpolation and Boltzmann transport, 5 runs (11 atoms, 6 bands): from 7 s (60 irreducible k-points) to 55 s (2,615 irreducible k-points) on 4 vCPUs (AMD EPYC), summing to 92 s.", "Together these used 99 vCPU-minutes."]}}